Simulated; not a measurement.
{"material": "amorphous SiO₂/largely crystalline HfO₂ with an oxide layer of 50% La and 50% Li", "family": "dipole layers between amorphous silica and largely crystalline hafnia", "design": {"dopant": "La", "codopant": "Li", "share": 50}, "added_cations_1e14_per_cm2": {"La": 3.63, "Li": 3.63}, "method": "Learned potentials made this structure. NEP89 quenched the two films, and PET-MAD relaxed them, and then, with every mass set to 25 u, melted the middle of the stack at 5000 K, held it at 3200 K for 4.5 ps, cooled it to 1400 K in 9 ps and then to 100 K, and relaxed it. r²SCAN at 500 eV (PAW, Γ point, dipole correction) then relaxed it for up to 12 steps, towards 0.12 eV/Å. Atoms tagged 0 stayed where the potentials put them, and those tagged 2 moved as one body. The undoped stacks' and crystalline oxides' values were calculated beforehand in the DFT code, with the same PAW files. A threshold shift is the vacuum step of a blank, which is the same stack with a layer of HfO₂, less this stack's.", "check_against_measurements": "This method missed its check: for six elements, differences between mean shifts were 0.32 V off, where 0.25 was allowed and predicting no change gives 0.44. That supports a large change's direction, and not its size. The other quantities are unchecked. No measured shift was compared for Li.", "limits": "There is no silicon channel, gate metal or fixed charge, and the layer was put at the interface by hand. The potentials have no explicit long-range electrostatics. PET-MAD's energies favour large dipoles more than r²SCAN's do, so it probably exaggerates differences between layers. The slab's free faces can set its gap. The melt's height is fixed by an assumed volume for each oxide, which the added thickness mostly repeats.", "note": "This is one small glass. Its step scatters from glass to glass by 0.6 to 1.2 V, depending on the layer, so only the mean of many is a prediction. A state's shares are as the DFT code divides it among the atoms, and another division would give other shares.", "zero_of_the_shifts": "The blank only adds HfO₂ to HfO₂, which should shift nothing, yet its vacuum step lies 0.26 ± 0.05 V from that of the stack with no layer, for an unknown cause. So the zero of these shifts is unsure by about that much, and those from the blank were mostly more negative than the measured ones.", "threshold_shift_of_all_cells_V": {"mean": -0.989, "standard_error": 0.079, "cells": 128, "mean_from_the_stack_with_no_layer": -0.724}, "r2SCAN": {"vacuum_step_hafnia_less_silica_eV": -0.513, "slab_gap_eV": 4.556, "highest_filled_state_shares": {"Si": 0.01, "O": 0.94, "Hf": 0.03, "La": 0.01, "Li": 0.01}, "lowest_empty_state_shares": {"Si": 0.02, "O": 0.48, "Hf": 0.17, "La": 0.32, "Li": 0.01}, "threshold_shift_V": -1.027, "largest_force_left_eV_per_angstrom": 0.069, "dopants": {"La": {"effective_coordination_number": 5.05, "oxygen_bond_angstrom": 2.396, "share_of_its_oxygens_on_Si": 0.63, "share_of_its_oxygens_on_Hf": 0.58}, "Li": {"effective_coordination_number": 3.72, "oxygen_bond_angstrom": 1.986, "share_of_its_oxygens_on_Si": 0.53, "share_of_its_oxygens_on_Hf": 0.53}}, "Si_O_Si_bridges": 39, "oxygens_on_one_Si": 18, "O_O_bonds": 0}, "structure_from_the_learned_potentials": {"cell_angstrom": [10.5, 10.5, 29.0], "elements": "Si O Si O O O O Si Si Si O Si Si O O O O O Si O O O Si Si O O Si O O Si Si O Si O O O O O Si O O Si O O O O O Si Si O O O O Si Si O O O O O O Si Si O O O O Si O Si O O O Hf Hf O Hf Hf O Hf Hf O O O O O O O O O Hf Hf Hf O O O O O O O Hf Hf Hf Hf O O O O Hf O O O Hf O O Hf O O O O O Hf O O O O O Hf O O O O Hf O Hf Hf Hf Hf O O O O O Hf O La Li O O Li Li O La O O La O O Li La", "tags": "1111100100001101100111010101011000010011100001010010110000011100101110112221112112112111112221111212111212121111121222121121221211121111121112211111111111111111", "positions_angstrom": [[6.355, 6.679, 9.904], [1.822, 9.981, 14.752], [2.042, 4.202, 10.809], [6.93, 10.157, 12.629], [0.825, 5.235, 11.06], [4.228, 0.771, 6.195], [3.615, 0.023, 8.549], [0.652, 6.607, 10.211], [8.544, 1.323, 6.311], [1.654, 8.799, 6.815], [7.317, 7.693, 6.292], [6.32, 3.353, 6.347], [0.237, 8.008, 12.632], [2.276, 3.281, 12.092], [10.498, 6.438, 8.736], [6.795, 8.015, 10.759], [6.669, 3.29, 12.66], [3.289, 8.769, 6.646], [4.272, 9.977, 7.164], [7.432, 3.113, 10.08], [0.404, 9.615, 12.271], [6.328, 5.361, 10.83], [1.027, 1.058, 6.026], [6.371, 2.144, 9.348], [3.034, 5.487, 8.212], [6.996, 0.588, 9.53], [7.544, 6.204, 6.934], [10.226, 7.498, 11.168], [8.376, 9.32, 8.175], [4.752, 10.438, 16.451], [7.266, 4.116, 11.355], [3.107, 3.1, 7.321], [0.102, 6.146, 7.156], [7.594, 2.522, 5.762], [7.888, 10.376, 5.895], [8.637, 4.75, 11.868], [9.104, 5.886, 6.628], [1.35, 9.315, 8.357], [1.782, 2.054, 13.064], [9.545, 0.231, 10.307], [2.168, 7.21, 9.985], [2.081, 4.222, 7.856], [1.308, 1.248, 7.632], [0.946, 4.78, 6.849], [2.177, 1.953, 5.248], [0.331, 1.622, 12.351], [8.712, 1.345, 7.955], [6.091, 8.869, 12.03], [7.343, 9.203, 6.895], [6.665, 4.953, 6.354], [5.809, 7.798, 13.234], [1.139, 9.95, 5.768], [7.638, 1.543, 16.891], [3.415, 6.234, 9.597], [8.544, 0.18, 9.079], [5.803, 9.532, 7.287], [6.145, 2.661, 7.825], [0.892, 7.412, 6.506], [7.179, 6.339, 8.513], [1.728, 7.616, 13.087], [1.641, 3.598, 9.324], [0.328, 0.389, 11.289], [2.012, 0.276, 8.743], [4.918, 3.121, 5.51], [3.443, 5.032, 10.692], [10.025, 1.533, 5.666], [1.608, 0.578, 10.266], [0.521, 10.142, 15.624], [4.993, 1.957, 10.135], [3.613, 2.255, 6.021], [4.807, 7.017, 9.462], [5.701, 10.003, 17.741], [2.145, 9.704, 21.903], [9.151, 8.033, 23.034], [0.412, 5.596, 21.425], [0.355, 6.39, 19.499], [9.157, 2.738, 20.852], [9.402, 2.794, 16.906], [9.16, 4.606, 21.931], [8.955, 8.202, 15.639], [5.483, 8.035, 19.29], [7.402, 6.788, 23.161], [2.358, 6.631, 17.445], [7.417, 3.663, 20.446], [5.649, 1.64, 22.608], [0.647, 9.015, 19.379], [5.695, 7.119, 17.471], [3.952, 6.308, 19.437], [4.762, 9.619, 11.485], [5.795, 4.583, 18.104], [3.892, 0.305, 22.44], [7.393, 0.304, 22.452], [5.648, 8.041, 23.027], [3.683, 8.908, 19.253], [3.88, 3.729, 20.318], [0.497, 0.896, 16.706], [1.961, 1.751, 18.8], [3.904, 9.227, 23.744], [7.229, 9.149, 15.478], [9.152, 1.636, 22.624], [0.326, 0.446, 18.801], [5.837, 7.637, 15.191], [2.238, 2.312, 16.61], [3.912, 5.599, 21.424], [8.864, 7.269, 17.462], [2.151, 1.64, 22.606], [7.587, 6.536, 15.44], [2.14, 7.134, 21.227], [4.132, 5.573, 17.419], [3.911, 1.233, 20.659], [9.292, 1.878, 18.838], [9.098, 9.879, 18.258], [2.2, 2.651, 20.756], [5.662, 4.613, 21.92], [9.213, 2.729, 14.918], [0.391, 0.302, 22.451], [5.642, 7.133, 21.221], [3.901, 6.786, 23.164], [7.034, 4.034, 15.974], [0.397, 9.222, 23.752], [3.831, 3.579, 16.788], [7.371, 0.425, 18.663], [7.391, 9.226, 23.752], [7.467, 1.103, 20.604], [2.161, 4.61, 21.922], [0.402, 6.782, 23.17], [7.505, 6.361, 19.464], [7.417, 5.597, 21.423], [0.415, 3.717, 20.321], [9.579, 10.135, 14.891], [2.869, 0.91, 12.761], [5.65, 9.706, 21.892], [5.838, 2.816, 16.975], [5.412, 1.177, 15.557], [7.434, 5.661, 17.472], [9.111, 7.994, 19.298], [5.603, 2.705, 20.781], [2.148, 8.036, 23.032], [4.437, 9.1, 15.57], [5.852, 1.984, 18.804], [0.362, 1.157, 20.676], [9.154, 7.13, 21.226], [9.145, 9.7, 21.906], [2.107, 7.598, 19.23], [3.395, 0.595, 17.018], [7.718, 0.884, 14.477], [5.155, 10.194, 9.785], [0.783, 3.537, 17.079], [7.239, 8.988, 19.591], [2.391, 9.635, 12.902], [0.266, 4.819, 18.429], [0.398, 8.682, 16.392], [8.465, 4.697, 14.042], [9.719, 7.528, 13.839], [4.313, 6.269, 15.506], [4.987, 1.393, 12.299], [8.983, 4.498, 17.758], [1.816, 2.443, 14.623], [3.663, 0.408, 18.965], [2.378, 7.72, 15.278]]}, "structure_after_r2SCAN": {"cell_angstrom": [10.5, 10.5, 29.0], "elements": "Si O Si O O O O Si Si Si O Si Si O O O O O Si O O O Si Si O O Si O O Si Si O Si O O O O O Si O O Si O O O O O Si Si O O O O Si Si O O O O O O Si Si O O O O Si O Si O O O Hf Hf O Hf Hf O Hf Hf O O O O O O O O O Hf Hf Hf O O O O O O O Hf Hf Hf Hf O O O O Hf O O O Hf O O Hf O O O O O Hf O O O O O Hf O O O O Hf O Hf Hf Hf Hf O O O O O Hf O La Li O O Li Li O La O O La O O Li La", "tags": "1111100100001101100111010101011000010011100001010010110000011100101110112221112112112111112221111212111212121111121222121121221211121111121112211111111111111111", "positions_angstrom": [[6.381, 6.749, 9.887], [2.323, 10.002, 14.524], [2.06, 4.285, 10.789], [7.116, 10.287, 12.488], [0.871, 5.345, 11.041], [4.228, 0.771, 6.195], [3.615, 0.023, 8.549], [0.705, 6.689, 10.157], [8.544, 1.323, 6.311], [1.654, 8.799, 6.815], [7.317, 7.693, 6.292], [6.32, 3.353, 6.347], [0.5, 8.087, 12.516], [2.223, 3.439, 12.116], [10.498, 6.438, 8.736], [6.846, 8.132, 10.641], [6.85, 3.374, 12.63], [3.289, 8.769, 6.646], [4.272, 9.977, 7.164], [7.457, 3.212, 10.019], [0.49, 9.694, 12.254], [6.365, 5.462, 10.86], [1.027, 1.058, 6.026], [6.398, 2.183, 9.368], [3.034, 5.487, 8.212], [7.015, 0.625, 9.535], [7.544, 6.204, 6.934], [10.324, 7.627, 11.101], [8.376, 9.32, 8.175], [5.198, 10.625, 16.22], [7.338, 4.211, 11.301], [3.107, 3.1, 7.321], [0.102, 6.146, 7.156], [7.594, 2.522, 5.762], [7.888, 10.376, 5.895], [8.747, 4.859, 11.683], [9.104, 5.886, 6.628], [1.35, 9.315, 8.357], [1.906, 2.096, 12.967], [9.563, 0.271, 10.304], [2.215, 7.276, 9.89], [2.081, 4.222, 7.856], [1.308, 1.248, 7.632], [0.946, 4.78, 6.849], [2.177, 1.953, 5.248], [0.397, 1.668, 12.335], [8.712, 1.345, 7.955], [6.255, 8.982, 11.965], [7.343, 9.203, 6.895], [6.665, 4.953, 6.354], [6.142, 7.867, 13.143], [1.139, 9.95, 5.768], [8.039, 1.66, 16.648], [3.451, 6.274, 9.559], [8.544, 0.18, 9.079], [5.803, 9.532, 7.287], [6.145, 2.661, 7.825], [0.892, 7.412, 6.506], [7.179, 6.339, 8.513], [2.029, 7.71, 12.789], [1.646, 3.629, 9.335], [0.368, 0.438, 11.265], [2.012, 0.276, 8.743], [4.918, 3.121, 5.51], [3.47, 5.096, 10.674], [10.025, 1.533, 5.666], [1.627, 0.617, 10.243], [1.068, 10.184, 15.464], [5.073, 1.987, 10.247], [3.613, 2.255, 6.021], [4.836, 7.055, 9.427], [6.16, 10.206, 17.498], [2.569, 9.904, 21.702], [9.575, 8.232, 22.833], [0.836, 5.796, 21.224], [0.804, 6.584, 19.304], [9.58, 2.938, 20.647], [9.621, 3.098, 16.735], [9.584, 4.806, 21.73], [9.416, 8.34, 15.534], [5.925, 8.215, 19.108], [7.826, 6.988, 22.96], [2.803, 6.814, 17.221], [7.834, 3.863, 20.254], [6.073, 1.84, 22.407], [1.074, 9.218, 19.181], [6.126, 7.298, 17.296], [4.37, 6.496, 19.239], [4.823, 9.672, 11.616], [6.207, 4.744, 17.866], [4.316, 0.505, 22.24], [7.817, 0.504, 22.251], [6.072, 8.241, 22.826], [4.124, 9.097, 19.054], [4.308, 3.927, 20.118], [1.096, 0.9, 16.56], [2.375, 1.979, 18.608], [4.327, 9.427, 23.543], [7.703, 9.295, 15.287], [9.576, 1.836, 22.423], [0.727, 0.647, 18.599], [6.289, 7.804, 15.095], [2.601, 2.493, 16.496], [4.336, 5.799, 21.223], [9.304, 7.437, 17.336], [2.574, 1.84, 22.405], [8.016, 6.662, 15.331], [2.564, 7.334, 21.026], [4.547, 5.745, 17.226], [4.341, 1.429, 20.455], [9.674, 2.057, 18.611], [9.533, 10.054, 18.03], [2.625, 2.854, 20.572], [6.086, 4.813, 21.72], [9.65, 2.927, 14.701], [0.814, 0.502, 22.25], [6.066, 7.333, 21.02], [4.325, 6.986, 22.963], [7.725, 4.124, 15.981], [0.821, 9.422, 23.551], [4.236, 3.756, 16.572], [7.805, 0.599, 18.454], [7.815, 9.425, 23.551], [7.879, 1.3, 20.401], [2.585, 4.81, 21.721], [0.826, 6.982, 22.969], [7.86, 6.586, 19.303], [7.84, 5.797, 21.222], [0.844, 3.914, 20.124], [10.085, 10.236, 14.795], [2.998, 1.036, 12.478], [6.074, 9.905, 21.691], [6.245, 2.981, 16.786], [5.851, 1.329, 15.247], [7.883, 5.835, 17.363], [9.562, 8.216, 19.129], [6.032, 2.902, 20.595], [2.571, 8.236, 22.831], [4.865, 9.256, 15.399], [6.293, 2.185, 18.583], [0.77, 1.365, 20.477], [9.578, 7.329, 21.025], [9.569, 9.9, 21.705], [2.537, 7.789, 19.012], [3.901, 0.854, 16.821], [8.255, 0.999, 14.255], [4.986, 10.492, 9.942], [1.078, 3.689, 16.844], [7.672, 9.196, 19.397], [2.943, 9.654, 12.457], [0.7, 4.944, 18.297], [0.912, 8.713, 16.198], [8.937, 4.917, 13.829], [10.106, 7.511, 13.773], [4.784, 6.386, 15.328], [5.184, 1.512, 12.516], [9.408, 4.717, 17.83], [2.144, 2.439, 14.514], [4.095, 0.588, 18.76], [2.832, 7.757, 14.963]]}, "run_times": ["melt and quench of 2 cells with the learned potential PET-MAD, 64 runs (160 atoms): 3,018 to 5,734 s each on 4 vCPUs (AMD EPYC, Intel Xeon).", "r²SCAN relaxation, 128 runs (160 atoms): 147 to 932 s each on 16 vCPUs (AMD EPYC, Intel Xeon).", "HSE06 single point, 4 runs (160 atoms): 391 to 880 s each on 16 vCPUs (AMD EPYC, Intel Xeon)."]}